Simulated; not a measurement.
{"formula": "MgPd9Sb2", "space_group": "P4/mmm", "property": "relaxed structure and formation energy", "method": {"name": "r²SCAN", "program": "dft", "known_error": "On alloys and other crystals with few anions or none in our tests, it missed measured formation enthalpies by 0.05 eV per atom and volumes by 1.5% on average. Its competing phases and elements may have used any of our builds. Put on one zero, their energies agreed within 0.13 meV per atom in nine of ten, but about one magnetic run in fifty ended in another state."}, "notes": ["A learned potential took the relaxation's first steps, and DFT finished it. No distortion of lower symmetry was looked for, except any that an order of spins or orbitals brings, so the crystal may be unstable against one.", "The values with spin–orbit coupling rest on a further run, with no atom moved. All the others leave it out.", "The hull is built from a list of measured and predicted phases of these elements, in the same method. Most of those were relaxed by a learned potential and then loosely by DFT, which in a few left the potential's cell as it was.", "In our tests the cohesive energies of 22 transition metals missed by 0.4 eV per atom on average, and a compound carries its elements' errors in proportion.", "The states at the Fermi level are averaged over about 0.1 eV.", "A label such as Pd1 counts that element's sites, in the structure's order.", "The formation energy is relative to hcp Mg, fcc Pd (ferromagnetic in r²SCAN, unlike the real metal; the moments lower that metal by about 10 meV per Pd atom) and rhombohedral Sb.", "Our list of phases has no other structure of this formula, so none was compared."], "structure": {"cell": {"a": 3.995, "c": 11.938}, "sites": [["Mg", "1a", 0, 0, 0], ["Pd", "1c", 0.5, 0.5, 0], ["Pd", "2e", 0, 0.5, 0.5], ["Pd", "2h", 0.5, 0.5, 0.3356], ["Pd", "4i", 0, 0.5, 0.1647], ["Sb", "2g", 0, 0, 0.3239]], "relaxed_in": "r²SCAN", "before_relaxation": {"source": "a calculated one from the Alexandria database", "space_group": "P4/mmm", "cell": {"a": 4.026, "c": 12.058}, "sites": [["Mg", "1a", 0, 0, 0], ["Pd", "1c", 0.5, 0.5, 0], ["Pd", "2e", 0, 0.5, 0.5], ["Pd", "2h", 0.5, 0.5, 0.3356], ["Pd", "4i", 0, 0.5, 0.1649], ["Sb", "2g", 0, 0, 0.3243]]}}, "values": {"formation_energy_eV_per_atom": -0.433, "energy_above_hull_meV_per_atom": 12, "cohesive_energy_eV_per_atom": 4.08, "band_gap_eV": 0.0, "states_at_fermi_level_per_eV_per_atom": 0.23, "unenhanced_sommerfeld_coefficient_mJ_per_K2_per_mol_of_atoms": 0.54, "density_g_per_cm3": 10.68, "volume_Å3_per_atom": 15.88, "magnetic_order": "none", "formation_energy_with_spin_orbit_eV_per_atom": -0.428, "band_gap_with_spin_orbit_eV": 0.0, "states_at_fermi_level_with_spin_orbit_per_eV_per_atom": 0.22, "dimensions_of_bonding": 3, "is_polar": false, "nearest_neighbours_Å": {"Pd–Sb": 2.76, "Mg–Pd": 2.8, "Pd–Pd": 2.8}, "neighbours": {"Mg": "12 Pd (8 at 2.80 and 4 at 2.82 Å) [cuboctahedron]", "Pd1": "8 Pd at 2.80 Å and 4 Mg at 2.82 Å [cuboctahedron]", "Pd2": "8 Pd (4 at 2.80 and 4 at 2.82 Å) and 4 Sb at 2.90 Å [cuboctahedron]", "Pd3": "8 Pd (4 at 2.80 and 4 at 2.86 Å) and 4 Sb at 2.83 Å [cuboctahedron]", "Pd4": "2 Sb at 2.76 Å, 2 Mg at 2.80 Å and 8 Pd (2 at 2.80, 4 at 2.82 and 2 at 2.86 Å)", "Sb": "12 Pd (4 at 2.76, 4 at 2.83 and 4 at 2.90 Å) [cuboctahedron]"}, "shortest_distances_of_other_pairs_Å": {"Mg–Sb": 3.87, "Mg–Mg": 3.99, "Sb–Sb": 3.99}, "lowest_mixture_of_other_formulas": [{"formula": "MgPd5Sb", "space_group": "P4/mmm", "share_of_atoms": 0.583, "formation_energy_eV_per_atom": -0.508, "structure_is_by_analogy": true}, {"formula": "Pd5Sb", "space_group": "C2/m", "share_of_atoms": 0.267, "formation_energy_eV_per_atom": -0.315, "structure_is_by_analogy": true}, {"formula": "Pd20Sb7", "space_group": "R-3", "share_of_atoms": 0.15, "formation_energy_eV_per_atom": -0.439, "structure_is_from": "the Materials Project"}], "energy_above_that_mixture_meV_per_atom": 12}, "notes_on_the_results": {"notes": ["The relaxed crystal is itself among the listed phases, one from Alexandria.", "No lower state came from starting with parallel spins."]}, "run_times": {"relaxation_and_ground_state": ["The learned potential PET-MAD, first guess at the structure, which DFT may not use (12 atoms): 13 s on 4 vCPUs (AMD EPYC).", "r²SCAN single point, 5 runs (12 atoms): from 10 s (50 k-points, spin-polarised) to 25 s (243 k-points, spin-polarised, light settings) on 4 vCPUs, summing to 86 s.", "r²SCAN relaxation (12 atoms, 196 k-points, 5 steps): 11 s on 16 vCPUs (AMD EPYC).", "r²SCAN single point with band energies (12 atoms, 256 k-points, bands at 126 k-points): 13 s on 16 vCPUs (AMD EPYC).", "r²SCAN single point with density of states (12 atoms, 150 k-points, 1,200-point k-mesh for the density of states): 11 s on 16 vCPUs (AMD EPYC).", "r²SCAN+SOC single point with density of states (12 atoms, 150 k-points, 1,200-point k-mesh for the density of states): 41 s on 16 vCPUs (AMD EPYC).", "Together these used 27 vCPU-minutes."]}}